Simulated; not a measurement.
{"formula": "HgWCl4", "space_group": "P-1", "property": "relaxed structure and formation energy", "method": {"name": "r²SCAN+U+rVV10 (U = 3 eV on W)", "program": "dft", "known_error": "On oxides and halides with a U in our tests, it missed measured formation enthalpies by 0.03 eV per atom and volumes by 2% on average. Its competing phases and elements may have used any of our builds. Put on one zero, their energies agreed within 0.13 meV per atom in nine of ten, but about one magnetic run in fifty ended in another state."}, "notes": ["A learned potential took the relaxation's first steps, and DFT finished it. No distortion of lower symmetry was looked for, except any that an order of spins or orbitals brings, so the crystal may be unstable against one.", "The values with spin–orbit coupling rest on a further run, with no atom moved and the spins started along c. All the others leave it out.", "The hull is built from a list of measured and predicted phases of these elements, in the same method. Most of those were relaxed by a learned potential and then loosely by DFT, which in a few left the potential's cell as it was.", "The energies of the metals with a U, and of O₂, F₂ and Cl₂, each have a shift that is fitted to measured formation enthalpies.", "A label such as Cl1 counts that element's sites, in the structure's order.", "The formation energy is relative to solid Hg, W's fitted energy and Cl₂'s fitted energy.", "Our list of phases has no other structure of this formula, so none was compared.", "Its gap is called direct or indirect in the zone of the magnetic cell, which is twice as large as the crystal's primitive cell and folds its bands.", "The formation energy isn't corrected for spin–orbit coupling.", "The magnetic orders were compared without spin–orbit coupling, which is strong on W, and can change which is lowest.", "r²SCAN+U+rVV10 can choose the wrong magnetic order, or give one to a crystal that really has none."], "caution": "Some of these results are doubtful; see the notes after them.", "values": {"formation_energy_eV_per_atom": -0.934, "energy_above_hull_meV_per_atom": 16, "band_gap_eV": 2.41, "gap_is_direct": false, "least_direct_gap_eV": 2.46, "density_g_per_cm3": 5.99, "volume_Å3_per_atom": 24.31, "magnetic_order": "antiferromagnetic", "kind_of_order_is_decided_in_this_method": true, "net_moment_μB_per_formula_unit": 0.0, "band_gap_with_spin_orbit_eV": 2.38, "dimensions_of_bonding": 3, "is_polar": false, "nearest_neighbours_Å": {"W–Cl": 2.44, "Hg–Cl": 2.53}, "neighbours": {"Hg": "3 Cl (1 at 2.53, 1 at 2.86 and 1 at 3.01 Å) and 1 Hg at 2.57 Å [HgCl₃, with angles of 77, 85 and 89°; 1 more Cl at 3.38 Å]", "W": "6 Cl at 2.44 to 2.49 Å [WCl₆ octahedron]", "Cl1": "2 W at 2.47 and 2.49 Å (92° apart)", "Cl2": "1 W at 2.45 Å and 1 Hg at 2.53 Å (W–Cl–Hg 128°)", "Cl3": "2 W at 2.47 and 2.48 Å (93° apart)", "Cl4": "1 W at 2.44 Å and 2 Hg at 2.86 and 3.01 Å"}, "shortest_distances_of_other_pairs_Å": {"W–W": 3.58}, "lowest_mixture_of_other_formulas": [{"formula": "WCl3", "space_group": "R-3", "share_of_atoms": 0.667, "formation_energy_eV_per_atom": -1.085}, {"formula": "HgCl", "space_group": "I4/mmm", "share_of_atoms": 0.333, "formation_energy_eV_per_atom": -0.682, "structure_is_from": "the Materials Project"}], "energy_above_that_mixture_meV_per_atom": 16}, "structure": {"cell": {"a": 6.193, "b": 6.221, "c": 7.966, "alpha": 81.81, "beta": 75.12, "gamma": 81.66}, "sites": [["Hg", "2i", 0.1228, 0.1205, 0.0452], ["W", "2i", 0.2789, 0.5579, 0.3874], ["Cl", "2i", 0.0989, 0.2327, 0.5505], ["Cl", "2i", 0.2241, 0.4747, 0.1104], ["Cl", "2i", 0.3452, 0.6557, 0.6595], ["Cl", "2i", 0.4401, 0.8858, 0.229]], "relaxed_in": "r²SCAN+U+rVV10 (U = 3 eV on W)", "before_relaxation": {"source": "a calculated one from the Alexandria database", "space_group": "C2/c", "cell": {"a": 11.872, "b": 10.998, "c": 5.532, "beta": 98.69}, "sites": [["Hg", "4e", 0, 0.0104, 0.25], ["W", "4e", 0, 0.4358, 0.25], ["Cl", "8f", 0.1128, 0.2804, 0.1204], ["Cl", "8f", 0.1301, 0.4147, 0.6321]]}}, "notes_on_the_results": {"notes": ["The crystal's relaxation began in space group C2/c with 12 atoms in the primitive cell, and didn't keep that symmetry.", "Through its 3 Cl, Hg shares an edge with 1 Hg, and corners with 3 W. Through its 6 Cl, W shares edges with 2 W, and corners with 3 Hg.", "Against the structure on which the magnetic orders were first compared, the lowest one's relaxation strains the crystal by up to 1.7% and shifts atoms by up to 0.05 Å.", "Occupations of the d shells' natural orbitals, out of 1 for each spin, with U = 3 eV on W: W, majority 0.98 × 3, 0.33, 0.32 and minority 0.28, 0.27, 0.10, 0.09 × 2.", "A U works against bonds between atoms of Mo or W, and favours moments in their place. In our tests the U stretched the Mo–Mo pairs of four halides 0.6 to 0.7 Å beyond their measured lengths, which r²SCAN alone missed by 0.2 to 0.3. It stretched two other crystals' by 0.2, and left several as they were. In this crystal, atoms of Mo or W have moments, and their polyhedra share edges or faces. Not all such neighbours really bond. But if these do, their moments, their couplings and the gap may be false, and a form with shorter bonds may be more stable.", "The gap in r²SCAN+U+rVV10 may be too narrow, but a U on Mo or W can also open a gap in a crystal that is really a metal."]}, "run_times": {"relaxation_and_ground_state": ["The learned potential PET-MAD, first guess at the structure, which DFT may not use (12 atoms): 10 s on 4 vCPUs (Intel Xeon).", "r²SCAN+U+rVV10 single point (12 atoms, 30 k-points, spin-polarised): 67 s on 4 vCPUs (Intel Xeon).", "r²SCAN+U+rVV10 single point, 10 runs (spin-polarised, light settings): from 16 s (12 atoms, 80 k-points) to 31 min (24 atoms, 45 k-points) on 16 vCPUs, summing to 54 min.", "r²SCAN+U+rVV10 search for the lowest filling of the orbitals, 2 runs (12 atoms, spin-polarised, light settings): 3.1 min (12 k-points) and 5.5 min (8 k-points) on 4 vCPUs.", "r²SCAN+U+rVV10 single point, 5 runs (12 atoms): from 7 s (45 k-points, light settings) to 2.3 min (30 k-points, spin-polarised) on 4 vCPUs, summing to 3.8 min.", "r²SCAN+U+rVV10 single point, 41 runs (spin-polarised): from 6 s (12 atoms, 48 k-points, light settings) to 1.8 min (12 atoms, 96 k-points, light settings) on 16 vCPUs, summing to 13 min.", "r²SCAN+U+rVV10 relaxation, 26 runs (spin-polarised): from 11 s (12 atoms, 45 k-points, 2 steps) to 68 min (24 atoms, 60 k-points, 29 steps) on 16 vCPUs, summing to 3.0 h.", "r²SCAN+U+rVV10 single point, with its SCF unconverged (24 atoms, 45 k-points, spin-polarised, light settings): 45 min on 16 vCPUs (Intel Xeon).", "r²SCAN+U+rVV10 relaxation, with its SCF unconverged (24 atoms, 60 k-points, spin-polarised): 11 min on 16 vCPUs (AMD EPYC).", "r²SCAN+U+rVV10 relaxation (24 atoms, 60 k-points, spin-polarised, 26 steps): 79 min on 32 vCPUs (AMD EPYC).", "r²SCAN+U+rVV10 single point with band energies, 4 runs (24 atoms, spin-polarised): from 12 s (16 k-points, bands at 15 k-points) to 50 s (72 k-points, bands at 93 k-points) on 16 vCPUs (AMD EPYC), summing to 1.9 min.", "r²SCAN+U+rVV10+SOC single point with band energies (24 atoms, 16 k-points, bands at 15 k-points): 36 s on 16 vCPUs (AMD EPYC).", "Together these used 125 vCPU-hours."]}}